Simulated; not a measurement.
{"material": "amorphous Sc₀.₇Si₀.₃O₁.₆₅ on InGaAs₂", "family": "amorphous insulators on silicon, germanium and other cubic channels", "design": {"channel": "InGaAs2", "host": "Sc", "guest": "Si", "share": 0.3, "nitrogen": 0}, "what": "one periodic stack of amorphous Sc₀.₇Si₀.₃O₁.₆₅ and InGaAs₂(001), with two interfaces", "formula": "Ga24In24Sc40As40O106Si17", "method": "A stack is periodic, with two abrupt interfaces on InGaAs₂(001), and has no native oxide, interlayer, hydrogen or fixed charge. Both of the channel's faces end in Ga and In. The insulator has just enough extra anions to take the electrons of the faces' cut bonds. The channel is an unstrained, ordered cell of eight atoms, and not a random alloy. The insulator was melted and quenched between the faces by the learned potential PET-MAD, with every mass set to 25 u, under restraints that keep the channel whole, its back bonds free of anions, the anions apart and the film unpolarised. Then r²SCAN relaxed it for up to about eight steps at one k-point, with the channel's inner planes held, and lined up the two sides by the potentials at their atoms. The insulator's edges are medians over 6 cells of the glass alone, which PET-MAD quenched and r²SCAN relaxed. They are from PBE0 with 1/ε∞ of exact exchange, in one snapshot of PET-MAD's zero-point and 300 K vibrations. The channel's edges are HSE06's at r²SCAN's lattice, with the valence edge raised as spin–orbit coupling raises r²SCAN's. The code is our DFT code, but for the channel's lattice and spin–orbit shift and the glass's ε∞, which are VASP's.", "check_against_measurements": {"summary": "This method failed its check, against internal photoemission from one group on 12 channels and photoemission from seven groups on silicon. Between channels, a change in the insulator's conduction edge over the channel's valence edge was 0.68 eV off (root mean square), where 0.5 was allowed and predicting no change gives 0.70. A change of insulator was 0.69 eV off for electrons, against 0.64, and 0.87 for holes, against 0.92. Without silica, both were about twice as far off as predicting no change. Against internal photoemission, the conduction edges of insulators other than silica lay 0.5 eV too low on silicon, on average, and 0.5 eV too high on germanium. Barriers for holes were 0.7 eV too high on average, and Al₂O₃'s and HfO₂'s on silicon 0.9 to 2.3 eV too high. Nine of the alloy channels weren't compared, SiGe among them. The channel's gap, which the barrier for electrons subtracts, is unchecked, as are the density, the permittivity and the bonds.", "properties": {}}, "caveats": ["The potential feels no long-range field, and it sets where the ions near the interface end up, and so the interface's dipole. Melting eight pairs again in r²SCAN moved their mean barriers by up to 0.7 eV, and the standard errors leave that out.", "A stack has a gap if r²SCAN gives it over 0.3 eV at its one k-point. The others are averaged in, and the mean is unsound if they are the majority.", "By our own rule, a cell is partly crystallised if its cations' strongest Bragg peak is over half a perfect crystal's. Glassy ones have 0.15 to 0.4 of it, and some lie between.", "The hybrid's gaps of these glasses can miss those of real films by about 2 eV either way. Silica's is 9.9 eV against a measured 8.9 (Afanas'ev and Stesmans, 2000)."], "this_stack": {"electron_barrier_ev": 3.022, "hole_barrier_ev": 3.297, "r2scan_gap_at_one_k_point_ev": 1.421}, "mean_of_all_stacks": {"electron_barrier_ev": 3.432, "hole_barrier_ev": 2.887, "percent_with_a_gap": 100.0}, "partly_crystallised": false, "strongest_bragg_peak_of_the_cations": 0.212, "mean_atom_of_the_channel_faces": {"bonds_to_insulator_anions": 2.0, "bonds_to_insulator_cations": 0.125, "bonds_along_the_face": 0.0, "share_with_under_four_bonds": 0.188}, "largest_force_left_ev_angstrom": 0.175, "quench_ps": 13.8, "structure_from_learned_potential": {"lattice_angstrom": [[11.782, 0.0, 0.0], [0.0, 11.782, 0.0], [0.0, 0.0, 32.814]], "sites_fractional": [["Ga", 0.9991, 0.0299, 0.4526], ["In", 0.2664, 0.2566, 0.4533], ["Ga", 0.028, 0.5207, 0.4326], ["In", 0.2209, 0.7158, 0.4511], ["Ga", 0.496, 0.9947, 0.4453], ["In", 0.6952, 0.2279, 0.4635], ["Ga", 0.4617, 0.482, 0.4307], ["In", 0.7538, 0.8278, 0.4783], ["As", 0.1183, 0.3584, 0.4024], ["As", 0.3787, 0.1241, 0.4037], ["As", 0.1064, 0.8741, 0.4104], ["As", 0.3762, 0.6404, 0.3985], ["As", 0.6189, 0.3719, 0.4062], ["As", 0.8672, 0.1401, 0.4091], ["As", 0.625, 0.8669, 0.4092], ["As", 0.878, 0.6459, 0.4106], ["Ga", 0.9909, 0.2453, 0.3594], ["In", 0.2419, 0.9928, 0.3614], ["Ga", 0.9975, 0.7482, 0.3607], ["In", 0.2453, 0.4957, 0.3574], ["Ga", 0.4999, 0.2471, 0.3594], ["In", 0.7509, 0.0011, 0.3617], ["Ga", 0.5079, 0.7548, 0.3583], ["In", 0.7616, 0.51, 0.3617], ["As", 0.1151, 0.125, 0.3142], ["As", 0.385, 0.375, 0.3142], ["As", 0.1151, 0.625, 0.3142], ["As", 0.385, 0.875, 0.3142], ["As", 0.6151, 0.125, 0.3142], ["As", 0.885, 0.375, 0.3142], ["As", 0.6151, 0.625, 0.3142], ["As", 0.885, 0.875, 0.3142], ["Ga", 0.0, 0.0, 0.2693], ["In", 0.25, 0.25, 0.2693], ["Ga", 0.0, 0.5, 0.2693], ["In", 0.25, 0.75, 0.2693], ["Ga", 0.5, 0.0, 0.2693], ["In", 0.75, 0.25, 0.2693], ["Ga", 0.5, 0.5, 0.2693], ["In", 0.75, 0.75, 0.2693], ["As", 0.1151, 0.375, 0.2244], ["As", 0.385, 0.125, 0.2244], ["As", 0.1151, 0.875, 0.2244], ["As", 0.385, 0.625, 0.2244], ["As", 0.6151, 0.375, 0.2244], ["As", 0.885, 0.125, 0.2244], ["As", 0.6151, 0.875, 0.2244], ["As", 0.885, 0.625, 0.2244], ["Ga", 0.0, 0.25, 0.1795], ["In", 0.25, 0.0, 0.1795], ["Ga", 0.0, 0.75, 0.1795], ["In", 0.25, 0.5, 0.1795], ["Ga", 0.5, 0.25, 0.1795], ["In", 0.75, 0.0, 0.1795], ["Ga", 0.5, 0.75, 0.1795], ["In", 0.75, 0.5, 0.1795], ["As", 0.1151, 0.125, 0.1346], ["As", 0.385, 0.375, 0.1346], ["As", 0.1151, 0.625, 0.1346], ["As", 0.385, 0.875, 0.1346], ["As", 0.6151, 0.125, 0.1346], ["As", 0.885, 0.375, 0.1346], ["As", 0.6151, 0.625, 0.1346], ["As", 0.885, 0.875, 0.1346], ["Ga", 0.0008, 0.999, 0.0887], ["In", 0.2437, 0.2546, 0.0875], ["Ga", 0.0054, 0.5049, 0.0874], ["In", 0.248, 0.7511, 0.0883], ["Ga", 0.5018, 0.991, 0.0912], ["In", 0.7537, 0.247, 0.0902], ["Ga", 0.4953, 0.5067, 0.0924], ["In", 0.7573, 0.7494, 0.0878], ["As", 0.1227, 0.3924, 0.0396], ["As", 0.3843, 0.1123, 0.0477], ["As", 0.1146, 0.8752, 0.0418], ["As", 0.3862, 0.625, 0.044], ["As", 0.6109, 0.3797, 0.0524], ["As", 0.8841, 0.1227, 0.0419], ["As", 0.6155, 0.8722, 0.0437], ["As", 0.8998, 0.6391, 0.038], ["Ga", 0.9733, 0.2823, 0.0045], ["In", 0.2409, 0.0137, 0.9986], ["Ga", 0.0166, 0.7638, 0.9863], ["In", 0.3228, 0.4639, 0.9935], ["Ga", 0.4978, 0.2487, 0.01], ["In", 0.7108, 0.0315, 0.0013], ["Ga", 0.5194, 0.7291, 0.9983], ["In", 0.7446, 0.5062, 0.0095], ["Sc", 0.6379, 0.0464, 0.6554], ["Sc", 0.9096, 0.8356, 0.7347], ["Si", 0.5106, 0.6146, 0.7359], ["Si", 0.0404, 0.3092, 0.7274], ["Sc", 0.0902, 0.3733, 0.841], ["O", 0.9866, 0.2426, 0.6889], ["O", 0.1626, 0.3649, 0.7169], ["O", 0.0761, 0.4634, 0.895], ["O", 0.8933, 0.1302, 0.9068], ["Sc", 0.7161, 0.4852, 0.8773], ["O", 0.329, 0.3027, 0.6064], ["O", 0.1725, 0.0169, 0.9423], ["O", 0.7495, 0.3575, 0.5976], ["Si", 0.0165, 0.4878, 0.5672], ["Sc", 0.1609, 0.7796, 0.7552], ["O", 0.8441, 0.369, 0.9833], ["O", 0.7697, 0.6668, 0.4994], ["O", 0.4744, 0.7439, 0.7217], ["Sc", 0.0592, 0.0655, 0.7081], ["Sc", 0.8726, 0.9456, 0.9073], ["O", 0.9713, 0.7321, 0.8792], ["O", 0.5254, 0.4064, 0.6113], ["Sc", 0.1028, 0.854, 0.6479], ["O", 0.0512, 0.0257, 0.6519], ["O", 0.6618, 0.0566, 0.7966], ["Sc", 0.2535, 0.2478, 0.7617], ["O", 0.3038, 0.893, 0.7511], ["Sc", 0.5413, 0.0471, 0.5322], ["O", 0.5891, 0.6053, 0.8974], ["Sc", 0.6009, 0.2553, 0.5802], ["O", 0.075, 0.2041, 0.759], ["Si", 0.8425, 0.6883, 0.8873], ["Sc", 0.5634, 0.795, 0.896], ["O", 0.3593, 0.0097, 0.5743], ["Si", 0.549, 0.5407, 0.9388], ["O", 0.0027, 0.7428, 0.7729], ["O", 0.9381, 0.8001, 0.6321], ["O", 0.7069, 0.2001, 0.5294], ["O", 0.5808, 0.3104, 0.6984], ["O", 0.9302, 0.3464, 0.829], ["Sc", 0.2568, 0.5415, 0.7959], ["Si", 0.7169, 0.2918, 0.6985], ["Sc", 0.8874, 0.3044, 0.6389], ["Sc", 0.7103, 0.2798, 0.9428], ["O", 0.2376, 0.0778, 0.721], ["O", 0.4162, 0.529, 0.9458], ["Sc", 0.2861, 0.4726, 0.7029], ["O", 0.7926, 0.6073, 0.6464], ["Sc", 0.0807, 0.2233, 0.5185], ["O", 0.0073, 0.3761, 0.5389], ["O", 0.7638, 0.7938, 0.9022], ["Si", 0.2817, 0.9156, 0.5972], ["O", 0.9123, 0.007, 0.7283], ["O", 0.4331, 0.7786, 0.8532], ["O", 0.3165, 0.6698, 0.5023], ["Sc", 0.9627, 0.6253, 0.6424], ["O", 0.1338, 0.682, 0.6375], ["Si", 0.6431, 0.7069, 0.5799], ["O", 0.5889, 0.681, 0.6245], ["Sc", 0.8177, 0.0396, 0.5311], ["O", 0.7108, 0.3713, 0.8332], ["Si", 0.7925, 0.5641, 0.53], ["Sc", 0.0281, 0.064, 0.5955], ["O", 0.6041, 0.5765, 0.7023], ["O", 0.6644, 0.1791, 0.8944], ["O", 0.277, 0.1064, 0.7973], ["O", 0.611, 0.6011, 0.9801], ["Sc", 0.3134, 0.1899, 0.5635], ["O", 0.1005, 0.2053, 0.861], ["O", 0.752, 0.75, 0.7256], ["O", 0.6251, 0.1839, 0.985], ["O", 0.7711, 0.4098, 0.6809], ["O", 0.7279, 0.0021, 0.9396], ["O", 0.5541, 0.75, 0.547], ["O", 0.141, 0.546, 0.5614], ["Si", 0.6543, 0.0425, 0.8992], ["Sc", 0.8445, 0.3014, 0.546], ["O", 0.9869, 0.4609, 0.6156], ["Si", 0.4742, 0.2314, 0.7109], ["Si", 0.3102, 0.7234, 0.8489], ["O", 0.1169, 0.1254, 0.4693], ["O", 0.2062, 0.785, 0.8721], ["Sc", 0.0602, 0.1412, 0.9148], ["O", 0.62, 0.8367, 0.8201], ["Sc", 0.4075, 0.7927, 0.5276], ["O", 0.0913, 0.5488, 0.8183], ["O", 0.4736, 0.204, 0.5438], ["O", 0.0793, 0.8596, 0.7085], ["O", 0.4999, 0.1797, 0.7572], ["O", 0.1474, 0.1446, 0.5647], ["O", 0.1446, 0.9206, 0.5897], ["O", 0.5311, 0.9115, 0.6676], ["Sc", 0.1085, 0.6228, 0.8776], ["O", 0.7543, 0.1977, 0.6652], ["O", 0.6815, 0.9487, 0.519], ["O", 0.3628, 0.4244, 0.4663], ["O", 0.1363, 0.5635, 0.4692], ["O", 0.6233, 0.4211, 0.9344], ["O", 0.3744, 0.303, 0.9845], ["O", 0.9533, 0.6204, 0.7023], ["O", 0.1134, 0.7122, 0.9467], ["Sc", 0.0493, 0.078, 0.8232], ["O", 0.117, 0.9638, 0.7811], ["O", 0.8212, 0.3532, 0.9025], ["O", 0.9265, 0.2069, 0.5949], ["O", 0.7796, 0.6332, 0.8465], ["Sc", 0.2643, 0.4949, 0.5124], ["O", 0.284, 0.59, 0.8577], ["O", 0.5443, 0.9693, 0.8936], ["O", 0.7655, 0.2705, 0.745], ["O", 0.2965, 0.7248, 0.7984], ["O", 0.5657, 0.6486, 0.7808], ["Si", 0.8288, 0.866, 0.6125], ["O", 0.0311, 0.9812, 0.8765], ["Si", 0.3883, 0.4254, 0.6066], ["O", 0.7435, 0.9034, 0.6493], ["O", 0.0354, 0.2772, 0.9529], ["O", 0.8145, 0.5593, 0.7693], ["Sc", 0.7295, 0.7036, 0.7909], ["O", 0.9194, 0.1686, 0.5138], ["O", 0.7838, 0.4366, 0.5128], ["Sc", 0.9456, 0.4267, 0.9308], ["Sc", 0.0083, 0.5754, 0.7599], ["Sc", 0.3902, 0.9609, 0.6941], ["Sc", 0.4626, 0.8062, 0.7849], ["O", 0.7462, 0.9931, 0.8624], ["Sc", 0.6194, 0.7728, 0.6771], ["Sc", 0.2505, 0.6282, 0.6003], ["O", 0.365, 0.311, 0.7165], ["Si", 0.5747, 0.0634, 0.7567], ["O", 0.613, 0.0967, 0.5974], ["O", 0.3579, 0.5053, 0.5668], ["Sc", 0.675, 0.4967, 0.6263], ["O", 0.2858, 0.9106, 0.6479], ["O", 0.6932, 0.5785, 0.5672], ["O", 0.8882, 0.123, 0.8122], ["O", 0.4945, 0.7881, 0.9493], ["O", 0.1788, 0.5986, 0.742], ["O", 0.8778, 0.9705, 0.5842], ["Sc", 0.8182, 0.3945, 0.7872], ["O", 0.9648, 0.4053, 0.7487], ["O", 0.4971, 0.9541, 0.7559], ["O", 0.896, 0.9452, 0.4853], ["O", 0.4003, 0.5335, 0.7438], ["O", 0.3282, 0.5067, 0.6432], ["Si", 0.7116, 0.9385, 0.8181], ["O", 0.9163, 0.5784, 0.5539], ["O", 0.439, 0.9336, 0.4944], ["O", 0.319, 0.7856, 0.5817], ["O", 0.6691, 0.0637, 0.7212], ["Si", 0.2402, 0.0103, 0.7653], ["Sc", 0.8233, 0.2273, 0.859], ["Sc", 0.1123, 0.8674, 0.914], ["O", 0.7555, 0.7865, 0.5818], ["O", 0.846, 0.5731, 0.9167], ["Sc", 0.7846, 0.5802, 0.7069], ["O", 0.2388, 0.3044, 0.5146], ["O", 0.4663, 0.1205, 0.6816], ["O", 0.9632, 0.8825, 0.953], ["Sc", 0.8115, 0.1042, 0.7579], ["O", 0.8123, 0.8813, 0.7919], ["O", 0.2335, 0.3722, 0.8019], ["O", 0.5716, 0.1075, 0.4728]]}, "structure_after_r2scan": {"lattice_angstrom": [[11.782, 0.0, 0.0], [0.0, 11.782, 0.0], [0.0, 0.0, 32.814]], "sites_fractional": [["Ga", 0.9766, 0.087, 0.4616], ["In", 0.2568, 0.256, 0.4545], ["Ga", 0.0235, 0.52, 0.4328], ["In", 0.2141, 0.7153, 0.4491], ["Ga", 0.4889, 0.9997, 0.4437], ["In", 0.6899, 0.2213, 0.4572], ["Ga", 0.4566, 0.4798, 0.4293], ["In", 0.7502, 0.8658, 0.4813], ["As", 0.1166, 0.3601, 0.4022], ["As", 0.37, 0.1262, 0.4032], ["As", 0.0966, 0.8744, 0.4117], ["As", 0.376, 0.6419, 0.3987], ["As", 0.6131, 0.3716, 0.4043], ["As", 0.8619, 0.1483, 0.4048], ["As", 0.6225, 0.8706, 0.4103], ["As", 0.878, 0.6457, 0.4089], ["Ga", 0.9937, 0.2489, 0.3577], ["In", 0.2358, 0.9859, 0.3624], ["Ga", 0.0009, 0.7483, 0.3609], ["In", 0.2456, 0.4967, 0.3576], ["Ga", 0.4955, 0.245, 0.359], ["In", 0.7492, 0.9973, 0.3614], ["Ga", 0.5074, 0.7543, 0.3582], ["In", 0.7605, 0.5085, 0.3619], ["As", 0.1151, 0.125, 0.3142], ["As", 0.385, 0.375, 0.3142], ["As", 0.1151, 0.625, 0.3142], ["As", 0.385, 0.875, 0.3142], ["As", 0.6151, 0.125, 0.3142], ["As", 0.885, 0.375, 0.3142], ["As", 0.6151, 0.625, 0.3142], ["As", 0.885, 0.875, 0.3142], ["Ga", 0.0, 0.0, 0.2693], ["In", 0.25, 0.25, 0.2693], ["Ga", 0.0, 0.5, 0.2693], ["In", 0.25, 0.75, 0.2693], ["Ga", 0.5, 0.0, 0.2693], ["In", 0.75, 0.25, 0.2693], ["Ga", 0.5, 0.5, 0.2693], ["In", 0.75, 0.75, 0.2693], ["As", 0.1151, 0.375, 0.2244], ["As", 0.385, 0.125, 0.2244], ["As", 0.1151, 0.875, 0.2244], ["As", 0.385, 0.625, 0.2244], ["As", 0.6151, 0.375, 0.2244], ["As", 0.885, 0.125, 0.2244], ["As", 0.6151, 0.875, 0.2244], ["As", 0.885, 0.625, 0.2244], ["Ga", 0.0, 0.25, 0.1795], ["In", 0.25, 0.0, 0.1795], ["Ga", 0.0, 0.75, 0.1795], ["In", 0.25, 0.5, 0.1795], ["Ga", 0.5, 0.25, 0.1795], ["In", 0.75, 0.0, 0.1795], ["Ga", 0.5, 0.75, 0.1795], ["In", 0.75, 0.5, 0.1795], ["As", 0.1151, 0.125, 0.1346], ["As", 0.385, 0.375, 0.1346], ["As", 0.1151, 0.625, 0.1346], ["As", 0.385, 0.875, 0.1346], ["As", 0.6151, 0.125, 0.1346], ["As", 0.885, 0.375, 0.1346], ["As", 0.6151, 0.625, 0.1346], ["As", 0.885, 0.875, 0.1346], ["Ga", 0.9984, 0.0021, 0.0897], ["In", 0.2443, 0.2541, 0.0873], ["Ga", 0.0056, 0.5034, 0.087], ["In", 0.2507, 0.7487, 0.0886], ["Ga", 0.5022, 0.9907, 0.0908], ["In", 0.7536, 0.2466, 0.09], ["Ga", 0.4972, 0.5046, 0.0913], ["In", 0.7558, 0.7491, 0.0876], ["As", 0.1233, 0.3908, 0.0383], ["As", 0.3855, 0.1125, 0.0471], ["As", 0.1152, 0.8799, 0.0454], ["As", 0.3867, 0.6222, 0.0428], ["As", 0.6133, 0.3783, 0.0506], ["As", 0.8806, 0.1197, 0.0408], ["As", 0.6123, 0.8685, 0.0425], ["As", 0.8992, 0.6372, 0.0386], ["Ga", 0.9722, 0.2784, 0.004], ["In", 0.244, 0.0071, 0.999], ["Ga", 0.0191, 0.7702, 0.9914], ["In", 0.3219, 0.4631, 0.9912], ["Ga", 0.4999, 0.2473, 0.0083], ["In", 0.7084, 0.0262, 0.9993], ["Ga", 0.5219, 0.7204, 0.9964], ["In", 0.7493, 0.5021, 0.0069], ["Sc", 0.6445, 0.0435, 0.6511], ["Sc", 0.9299, 0.8115, 0.7392], ["Si", 0.4934, 0.6326, 0.7293], ["Si", 0.0384, 0.3068, 0.7133], ["Sc", 0.0952, 0.3539, 0.8386], ["O", 0.9834, 0.2782, 0.6704], ["O", 0.1693, 0.3503, 0.709], ["O", 0.0719, 0.4536, 0.8902], ["O", 0.8948, 0.1174, 0.9058], ["Sc", 0.7182, 0.472, 0.8745], ["O", 0.3444, 0.312, 0.6076], ["O", 0.1744, 0.0045, 0.9428], ["O", 0.7589, 0.3776, 0.5861], ["Si", 0.0229, 0.5082, 0.5633], ["Sc", 0.204, 0.7534, 0.7497], ["O", 0.843, 0.3622, 0.9803], ["O", 0.7927, 0.7041, 0.4942], ["O", 0.4104, 0.7449, 0.7218], ["Sc", 0.0798, 0.0226, 0.7134], ["Sc", 0.8755, 0.9332, 0.9075], ["O", 0.9765, 0.7131, 0.8806], ["O", 0.5406, 0.4174, 0.6072], ["Sc", 0.1218, 0.8511, 0.6455], ["O", 0.0645, 0.0189, 0.6548], ["O", 0.6896, 0.0316, 0.7889], ["Sc", 0.24, 0.2312, 0.7537], ["O", 0.316, 0.8911, 0.7758], ["Sc", 0.5344, 0.0493, 0.5334], ["O", 0.5926, 0.5971, 0.8947], ["Sc", 0.6108, 0.2629, 0.5767], ["O", 0.0575, 0.1882, 0.7397], ["Si", 0.8449, 0.6738, 0.8866], ["Sc", 0.5716, 0.7855, 0.8948], ["O", 0.373, 0.0169, 0.5734], ["Si", 0.5523, 0.5332, 0.9363], ["O", 0.0469, 0.7239, 0.7707], ["O", 0.9543, 0.8028, 0.627], ["O", 0.7091, 0.227, 0.5239], ["O", 0.582, 0.299, 0.6963], ["O", 0.9382, 0.3309, 0.8232], ["Sc", 0.2733, 0.5151, 0.7935], ["Si", 0.7188, 0.2949, 0.6911], ["Sc", 0.8823, 0.3084, 0.6249], ["Sc", 0.7126, 0.2708, 0.9401], ["O", 0.2571, 0.0561, 0.7278], ["O", 0.4194, 0.5275, 0.944], ["Sc", 0.301, 0.4551, 0.6992], ["O", 0.792, 0.6308, 0.6464], ["Sc", 0.0795, 0.2368, 0.5264], ["O", 0.0103, 0.3943, 0.5363], ["O", 0.7682, 0.7823, 0.9001], ["Si", 0.2976, 0.9188, 0.5951], ["O", 0.9202, 0.9776, 0.727], ["O", 0.4366, 0.7601, 0.8538], ["O", 0.32, 0.6676, 0.4986], ["Sc", 0.9701, 0.6337, 0.642], ["O", 0.1429, 0.6796, 0.6354], ["Si", 0.6572, 0.7184, 0.5707], ["O", 0.5999, 0.683, 0.6137], ["Sc", 0.8194, 0.0776, 0.5375], ["O", 0.7189, 0.3619, 0.8287], ["Si", 0.8137, 0.5948, 0.5208], ["Sc", 0.0428, 0.0655, 0.5993], ["O", 0.5946, 0.6171, 0.6958], ["O", 0.6699, 0.1701, 0.8907], ["O", 0.2392, 0.1113, 0.8034], ["O", 0.6146, 0.5935, 0.9774], ["Sc", 0.32, 0.2022, 0.5644], ["O", 0.093, 0.1949, 0.8634], ["O", 0.7674, 0.7453, 0.7256], ["O", 0.6239, 0.1784, 0.9818], ["O", 0.7579, 0.4201, 0.6733], ["O", 0.7268, 0.993, 0.9374], ["O", 0.5718, 0.7631, 0.5369], ["O", 0.1523, 0.5539, 0.5599], ["Si", 0.6588, 0.0336, 0.8959], ["Sc", 0.8415, 0.3362, 0.5312], ["O", 0.9815, 0.481, 0.6102], ["Si", 0.4841, 0.2106, 0.7107], ["Si", 0.3169, 0.6973, 0.8489], ["O", 0.1201, 0.1392, 0.4754], ["O", 0.2097, 0.7582, 0.8711], ["Sc", 0.0603, 0.128, 0.9169], ["O", 0.6284, 0.8285, 0.8203], ["Sc", 0.4138, 0.7891, 0.5221], ["O", 0.1015, 0.5273, 0.8125], ["O", 0.4794, 0.2117, 0.5433], ["O", 0.1164, 0.8459, 0.7069], ["O", 0.5215, 0.1562, 0.7553], ["O", 0.1561, 0.1568, 0.5706], ["O", 0.1599, 0.9288, 0.589], ["O", 0.5519, 0.8926, 0.6633], ["Sc", 0.1071, 0.6049, 0.8672], ["O", 0.7513, 0.2082, 0.6542], ["O", 0.6873, 0.9761, 0.5253], ["O", 0.3575, 0.4198, 0.4644], ["O", 0.1343, 0.5624, 0.4686], ["O", 0.6243, 0.4121, 0.9309], ["O", 0.3791, 0.3043, 0.9821], ["O", 0.9565, 0.6268, 0.7022], ["O", 0.1285, 0.723, 0.9562], ["Sc", 0.0556, 0.0602, 0.8265], ["O", 0.1078, 0.9598, 0.7778], ["O", 0.8251, 0.3411, 0.8987], ["O", 0.9251, 0.2031, 0.5798], ["O", 0.7853, 0.6197, 0.8449], ["Sc", 0.2669, 0.4983, 0.5106], ["O", 0.2897, 0.5628, 0.8559], ["O", 0.5499, 0.96, 0.8886], ["O", 0.7793, 0.267, 0.7354], ["O", 0.3101, 0.6921, 0.7981], ["O", 0.5593, 0.6647, 0.7726], ["Si", 0.8469, 0.8721, 0.6079], ["O", 0.0343, 0.9647, 0.8776], ["Si", 0.4028, 0.4347, 0.605], ["O", 0.7624, 0.9086, 0.6446], ["O", 0.0343, 0.2687, 0.9523], ["O", 0.8109, 0.5486, 0.7666], ["Sc", 0.7289, 0.6917, 0.7893], ["O", 0.9176, 0.2002, 0.5009], ["O", 0.8063, 0.4731, 0.4986], ["Sc", 0.947, 0.4155, 0.9284], ["Sc", 0.0319, 0.5595, 0.7544], ["Sc", 0.4162, 0.9248, 0.6936], ["Sc", 0.4658, 0.8056, 0.7902], ["O", 0.7554, 0.9854, 0.8601], ["Sc", 0.6633, 0.7661, 0.6663], ["Sc", 0.2641, 0.6324, 0.5987], ["O", 0.3713, 0.2865, 0.717], ["Si", 0.5984, 0.042, 0.7505], ["O", 0.6256, 0.1017, 0.5928], ["O", 0.3677, 0.5113, 0.5651], ["Sc", 0.6856, 0.5136, 0.6176], ["O", 0.3042, 0.9027, 0.6452], ["O", 0.7129, 0.5935, 0.5576], ["O", 0.8991, 0.1098, 0.8085], ["O", 0.5028, 0.7839, 0.9478], ["O", 0.1986, 0.5729, 0.7368], ["O", 0.8967, 0.9785, 0.5823], ["Sc", 0.8255, 0.383, 0.7827], ["O", 0.9713, 0.4001, 0.7405], ["O", 0.5211, 0.931, 0.749], ["O", 0.8894, 0.9804, 0.4896], ["O", 0.415, 0.5207, 0.7383], ["O", 0.345, 0.5141, 0.642], ["Si", 0.7295, 0.9213, 0.8168], ["O", 0.9345, 0.6035, 0.546], ["O", 0.4359, 0.9343, 0.4926], ["O", 0.3306, 0.7902, 0.5769], ["O", 0.6908, 0.056, 0.7144], ["Si", 0.24, 0.0025, 0.774], ["Sc", 0.8322, 0.212, 0.8564], ["Sc", 0.1195, 0.8488, 0.9157], ["O", 0.769, 0.7973, 0.577], ["O", 0.8429, 0.5598, 0.9161], ["Sc", 0.7872, 0.5781, 0.706], ["O", 0.2389, 0.3092, 0.5175], ["O", 0.4803, 0.0998, 0.6806], ["O", 0.9619, 0.8749, 0.9537], ["Sc", 0.836, 0.1009, 0.7515], ["O", 0.8302, 0.8464, 0.7964], ["O", 0.2316, 0.351, 0.7961], ["O", 0.568, 0.1074, 0.4724]]}, "definitions": "The barrier for holes is the channel's valence edge less the insulator's, and that for electrons is the insulator's conduction edge less the channel's. By our own rule, the glass's valence edge passes over one filled level for every 20 anions, which in oxides usually puts it 0.2 to 0.7 eV under the highest, and with nitrogen can put it further. Its conduction edge passes over up to as many empty levels that are spread over fewer than ten atoms.", "run_times": ["r²SCAN and HSE06 on the channel's crystal in our DFT code (8 atoms): 279 s on 16 vCPUs (AMD EPYC).", "melt, quench and vibrations of the glass with PET-MAD, 6 runs (106 atoms): 912 to 1,011 s each on 4 vCPUs (Intel Xeon).", "r²SCAN relaxation of the glass in our DFT code, 6 runs (106 atoms): 208 to 504 s each on 16 vCPUs (AMD EPYC, Intel Xeon).", "levels of the glass in our DFT code, once with HSE06 and twice with dielectric-dependent PBE0, 6 runs (106 atoms): 251 to 939 s each on 16 vCPUs (AMD EPYC, Intel Xeon).", "melt and quench of the insulator on the channel with PET-MAD, 10 runs (251 atoms): 614 to 1,369 s each on 16 vCPUs (AMD EPYC, Intel Xeon).", "r²SCAN relaxation of the stack in our DFT code, 10 runs (251 atoms): 253 to 1,105 s each on 16 vCPUs (AMD EPYC, Intel Xeon)."]}